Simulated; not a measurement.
{"material": "amorphous Sn₄₄Ga₂₉Si₂₇ oxide", "family": "amorphous oxide semiconductors", "design": {"base": "Sn", "second": "Ga", "second_percent": 29, "third": "Si", "third_percent": 27, "fourth": null, "fourth_percent": 0}, "nominal_atomic_percent": {"Ga": 10.16, "O": 64.97, "Si": 9.46, "Sn": 15.41}, "method": "The learned potential PET-MAD-S 1.6 cooled 6 melts of about 98 atoms (starting temperature 3600 to 4000 K) at 80 to 89 K/ps, with its pressure corrected to DFT's, to 45% of their starting temperature, and then to 300 K in a few ps. r²SCAN+rVV10 then relaxed each glass's atoms and volume at 0 K. Springs kept the hot anions from pairing. So fast a quench leaves more disorder than a real glass has, and the composition may really crystallise or unmix. VASP then calculated the cells in r²SCAN+rVV10 at one k-point, without spin. A cell counts as relaxed if no force is over 0.15 eV/Å. A learned potential proposes how the ions follow a strain or a field, and directions in which it slides are pinned. That can leave one cell's modulus a fifth too high. The moduli are Voigt's averages, an upper bound. Neighbours are counted within 1.32 times the cation's usual distance to its three nearest anions, and their means are over the cations. The mean bond length averages each kind of bond's median. The formation energy is from the elements' crystals and molecules, whose runs had their own cutoff and k-meshes, with no correction. The electrons' responses are plain r²SCAN's. The spectrum is of independent electrons on a finer mesh, with the empty bands raised by HSE06's shift. Tauc's line is fitted where α is 30,000 to 200,000 per cm, and no gap is given where it ends well below the cells' lowest transitions. The index is at 633 nm, from ε∞ in a finite field, with that spectrum's dispersion.", "check_against_measurements": {"summary": "Against measurements on dense films and bulk glasses of oxides and oxynitrides, this method's mean error, and its root-mean-square error in a change, were: density 1% low and 5% (45 cases); Young's modulus 18% low and 21% (29 cases); index 1% high and 3% (34 cases); dielectric constant κ 3% low and 37% (76 cases); Tauc gap 13% low and 23% (31 cases, and 1 with no value). Over amorphous materials of all sorts, they were 1% high and 2% for 50 bond lengths, and 1% high and 13% for 53 coordination numbers. No formation energy or thermal conductivity was compared.", "properties": {"density": {"bar": "met", "least_change_taken_as_resolved": "12%"}, "Young's modulus": {"bar": "missed, with an error in a change of 21% (23% among films), against a bar of 11% and 64% for predicting no change", "least_change_taken_as_resolved": "26%"}, "refractive index": {"bar": "missed, with an error in a change of 4.1% among films, against a bar of 3.5% and 19% for predicting no change", "least_change_taken_as_resolved": "7%"}, "dielectric constant κ": {"bar": "missed, with an error in a change of 37% (45% among films), against a bar of 15% and 90% for predicting no change", "least_change_taken_as_resolved": "57%"}, "mean bond length": {"bar": "missed, with an error in a change of 2.7% among films, against a bar of 2% and 22% for predicting no change", "least_change_taken_as_resolved": "4%"}, "mean coordination number": {"bar": "missed, with an error in a change of 13% (15% among films), against a bar of 10% and 69% for predicting no change", "least_change_taken_as_resolved": "17%"}}}, "density_g_per_cm3": {"mean": 5.088, "standard_error": 0.07, "cells": 6}, "youngs_modulus_gpa": {"mean": 106.748, "standard_error": 6.36, "cells": 6}, "refractive_index": {"mean": 1.871, "standard_error": 0.017, "cells": 4}, "static_dielectric_constant": {"mean": 10.341, "standard_error": 0.234, "cells": 4}, "tauc_gap_ev": {"mean": 3.081, "standard_error": 0.099, "cells": 4}, "mean_coordination": {"mean": 4.952, "standard_error": 0.041, "cells": 6}, "mean_bond_length_angstrom": {"mean": 1.923, "standard_error": 0.003, "cells": 6}, "formation_energy_ev_per_atom": {"mean": -2.103, "standard_error": 0.007, "cells": 6}, "reuss_lower_bound_on_youngs_modulus_gpa": 97.88, "neighbours": {"Ga": {"O": {"number": 4.65, "median_distance_angstrom": 1.915}}, "O": {"Ga": {"number": 0.727, "median_distance_angstrom": 1.915}, "Si": {"number": 0.599, "median_distance_angstrom": 1.633}, "Sn": {"number": 1.344, "median_distance_angstrom": 2.057}}, "Si": {"O": {"number": 4.107, "median_distance_angstrom": 1.633}}, "Sn": {"O": {"number": 5.67, "median_distance_angstrom": 2.057}}}, "spectrum": {"note": "Near and below the gap it includes the defect states that so fast a quench leaves.", "photon_energy_ev": [2.1, 2.6, 3.1, 3.6, 4.1, 4.6, 5.1, 5.6, 6.1], "epsilon_2": [0.0, 0.0, 0.013, 0.082, 0.296, 0.623, 0.84, 1.088, 1.279]}, "notes_on_the_results": {"remarks": ["HSE06's highest filled and lowest empty levels at Γ, which may be a defect's, lie 3.05, 3.01, 2.81, 3.18 eV apart in the cells. It puts the six levels on each side of the gap 1.16 eV further apart, on average, than r²SCAN does.", "Tauc's line is fitted to the cells' mean r²SCAN spectrum of independent electrons, raised by that much, where α is 30,000 to 200,000 cm⁻¹. α first reaches 10,000 cm⁻¹ at 3.70 eV and 100,000 cm⁻¹ at 5.05 eV.", "The cells' own indices are 1.902, 1.868, 1.890, 1.823, and those cells' mean density is 5.138 g/cm³."]}, "run_times": ["melt and quench on the learned potential PET-MAD-S 1.6 (with VASP's single points, to correct its pressure), 6 runs (97 to 100 atoms): 1,839 to 3,565 s each on 16 vCPUs (AMD EPYC, Intel Xeon).", "r²SCAN+rVV10 relaxation in VASP, 6 runs (97 to 100 atoms): 469 to 2,550 s each on 16 vCPUs (AMD EPYC, Intel Xeon).", "r²SCAN response to a field in VASP, 4 runs (97 to 100 atoms): 950 to 2,567 s each on 16 vCPUs (AMD EPYC, Intel Xeon).", "r²SCAN+rVV10 force constants in VASP, 4 runs (97 to 100 atoms): 1,359 to 1,531 s each on 16 vCPUs (AMD EPYC).", "r²SCAN+rVV10 elastic constants in VASP, 6 runs (97 to 100 atoms): 1,904 to 2,618 s each on 16 vCPUs (AMD EPYC, Intel Xeon).", "HSE06 levels in VASP, 4 runs (97 to 100 atoms): 180 to 293 s each on 16 vCPUs (AMD EPYC, Intel Xeon).", "r²SCAN optical spectrum in VASP, 4 runs (97 to 100 atoms): 941 to 1,795 s each on 16 vCPUs (AMD EPYC, Intel Xeon)."]}